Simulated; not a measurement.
{"formula": "RbKSn2Br6", "space_group": "R3", "property": "effective masses", "method": {"name": "r²SCAN+rVV10 without spin–orbit coupling or phonons, as the bare bands' conductivity masses, averaged over each edge's carriers at 300 K", "program": "The DFT code and BoltzTraP2 26.3.1", "known_error": "In our tests against HSE06 with spin–orbit coupling, r²SCAN's mean masses were 8% off for the electrons of 12 semiconductors and 13% off for the holes of nine, which were mostly too light."}, "notes": ["A carrier's mass is the harmonic mean over directions.", "The distance to the next band is the least at one k-point, among the states within 0.1 eV of the edge.", "Spin–orbit coupling on its heavy atoms can change the masses markedly.", "Coordinates of k are in the reciprocal axes of the conventional cell.", "The remaining notes are on the crystal's structure and ground state.", "The gap of a halide in r²SCAN+rVV10 is typically 25 to 35% too narrow, by our tests.", "With spin–orbit coupling a gap in r²SCAN+rVV10 is usually too narrow, so it needn't be nearer the real one than the gap without."], "caution": "The crystal's structure or ground state is in some doubt; see the notes after the results.", "values": {"electron_mass_mₑ": 1.0, "electron_masses_by_direction_mₑ": {"in the ab plane": 1.1, "along c": 0.93}, "electron_density_of_states_mass_mₑ": 2.7, "effective_density_of_conduction_states_at_300_K_per_cm3": 1.1e+20, "conduction_bottom_at": "near k = (0.08, −0.02, 0.12)", "distance_to_the_next_conduction_band_eV": 0.0, "hole_mass_mₑ": 0.57, "hole_masses_by_direction_mₑ": {"in the ab plane": 0.52, "along c": 0.72}, "hole_density_of_states_mass_mₑ": 0.55, "effective_density_of_valence_states_at_300_K_per_cm3": 1e+19, "valence_top_at": "Γ", "distance_to_the_next_valence_band_eV": 1.22}, "structure": {"cell": {"a": 8.309, "c": 18.324}, "sites": [["Rb", "3a", 0, 0, 0], ["K", "3a", 0, 0, 0.4858], ["Sn", "3a", 0, 0, 0.2558], ["Sn", "3a", 0, 0, 0.7592], ["Br", "9b", 0.0433, 0.4124, 0.5139], ["Br", "9b", 0.0399, 0.6139, 0.0115]], "relaxed_in": "r²SCAN+rVV10", "starting_structure": "a calculated one from the Alexandria database"}, "ground_state": {"method": "r²SCAN+rVV10", "program": "dft", "energy_above_hull_meV_per_atom": 40, "magnetic_order": "none"}, "notes_on_the_results": {"notes": ["The conduction band comes within 0.02 eV of its bottom at Γ too.", "The remaining notes are on the crystal's structure and ground state.", "The crystal's relaxation moved far from the starting structure."]}, "run_times": {"this_property": ["r²SCAN+rVV10 single point with band energies, 2 runs (10 atoms, 3×3×3 k-mesh): 11 s (bands at 1 k-point) and 24 s (bands at 30 k-points) on 4 vCPUs (Intel Xeon).", "r²SCAN+rVV10 single point with band energies, 5 runs (10 atoms, 3×3×3 k-mesh): from 18 s (bands at 216 k-points) to 41 s (bands at 320 k-points) on 16 vCPUs (Intel Xeon), summing to 2.4 min.", "BoltzTraP2, band interpolation and Boltzmann transport (10 atoms, 4 bands, 750 irreducible k-points): 22 s on 4 vCPUs (AMD EPYC).", "Together these used 42 vCPU-minutes."]}}